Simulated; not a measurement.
{"step": "AlFI2* → AlI2* + F*", "face": "Al₃Ti(110)", "about": "Part of a network of reactions for the thermal atomic layer deposition of Al3Ti on itself. The slab was cut from the crystal at rev-vdW-DF2's lattice (a = 3.833, c = 8.610 Å), and is 8.1 Å thick, with its lowest 57% of atoms held and Al outermost. In rev-vdW-DF2 it had the lowest surface energy of 23 endings of 9 low-index faces that aren't polar, each in its smallest cell, at chemical potentials midway between those of the film's equilibria with its two neighbouring solids. In rev-vdW-DF2's tests of this slab with Cl, CO and an adatom, a finer k-mesh than the energies' moved an energy of adsorption by up to 0.03 eV (1.9%), a wider cell (where the site was the same) by 0.007 eV (0.5%), and more held layers by 0.07 eV (4.5%), where the percentages are of those energies' mean size.", "method": "Plane-wave PAW DFT in our DFT code. rev-vdW-DF2 made the structures and vibrations, from starts that learned potentials proposed, and r²SCAN+rVV10, optB88-vdW and RPBE are single points on those structures. optB88-vdW is close kin to rev-vdW-DF2, so their agreement shows little, and RPBE has no dispersion, so it binds large fragments too weakly. A star marks what is adsorbed. Each fragment is alone in its cell on a clean face, where a film that grows is crowded and rough. Energies are electronic, with no zero-point energy unless they say so. The slab is Al66Ti18, with its lowest 48 atoms held, in a cell of 1.40 nm² by 25 Å, with a dipole correction. Its k-mesh is 2×2 shifted for structures and 3×3 shifted for energies, which are extrapolated from a Gaussian smearing of 0.2 eV. Each energy had a search for lower electronic states. rev-vdW-DF2's also tested for a magnet, and the other methods have spin only where it found one. Wavenumbers are with the slab held still, so by the reduced mass the stretch of a bond to one of its atoms is too low, by up to about half where that atom is much the lighter. Reactants and products are each at their lowest found, and apart, from runs that aren't among those timed here. Free molecules and solids were relaxed in rev-vdW-DF2 too, in cells and meshes of their own, and each method has one cutoff for them and the slab. Atoms count as bonded within 1.22 times the sum of their covalent radii plus 0.1 Å, and hollows of different stacking aren't told apart.", "search": "The learned potential PET-MAD began 18 scans and 40 guesses with the bonds half made, and refined the lowest, which it also tried at 24 other places. Another learned potential climbed from 32 copies of the lowest tops. DFT tried 2 of the lowest paths, and a lower one may exist. Moves between sites and conformers are taken to be faster than the step. One calculator jumped between all these structures, which is the likely cause of any warning on its trajectory's energy.", "known_errors": ["Against 15 barriers of small molecules on Ru, Rh, Ir and NiAl, derived from measurements (three are those of functionals that match molecular beams, one of them RPBE), the mean absolute error was 0.41 eV (46% of the mean size) in rev-vdW-DF2, 0.50 (55%) in r²SCAN+rVV10, 0.35 (39%) in optB88-vdW and 0.16 (18%) in RPBE. On average rev-vdW-DF2 put the 7 from the gas 0.56 eV (77%) too low, the 5 splittings on the surface 0.29 eV (31%) too low and the 3 recombinations 0.28 eV (22%) too high. In rev-vdW-DF2, 29 differences between them of over 0.2 eV (0.87 on average) were 58% off, and 86% had the right sign. So rev-vdW-DF2 missed our pass mark (0.2 eV and 25%, with differences under 50% off and 85% right in sign). RPBE met it. Trends between faces are barely tested. No measured case had a halogen, a precursor or a large ligand, or was on Mo or a silicide.", "In all 26 whole reactions that were checked against tabulated enthalpies (of metal halides, carbonyls and RuO₄), all four methods put the way from the gaseous precursor to the film too far uphill, by a mean 1.6 to 1.9 eV a molecule (47% to 57% of the mean size). Their spread doesn't show this error, and how it's shared among the steps is unknown.", "A random 162 steps were searched again on PET-MAD alone, about three times as hard and from another seed. In rev-vdW-DF2 its top was over 0.1 eV lower (about 14% of a typical barrier) in 24, and that much higher in 11. Only 10 of the lower ones were converged saddles that lead to the products, and those were at most 0.5 eV lower.", "As a test of the program alone, VASP made r²SCAN+rVV10 single points on the same structures for 1099 steps of smaller fragments without spin. Its barriers differed from our DFT code's by a mean 0.004 eV (0.6% of their mean size), and by at most 0.03."], "outcome": "The top is a saddle that was converged on DFT's forces, with a negative curvature along its mode. DFT relaxations from its two sides gave the structures before and after it. Those could stop at 0.05 eV/Å, so either may be a shelf and no true minimum.", "top_above_the_reactants_eV": {"rev-vdW-DF2": 0.52, "r²SCAN+rVV10": 0.62, "optB88-vdW": 0.53, "RPBE": 0.46, "range": "0.16 eV, 30% of their mean size (0.10 eV without RPBE)"}, "top_above_the_free_molecule_eV": {"rev-vdW-DF2": -1.88, "r²SCAN+rVV10": -1.93, "optB88-vdW": -1.85, "RPBE": -1.03, "range": "0.90 eV, 54% of their mean size (0.08 eV without RPBE)", "signs": "agree"}, "reaction_energy_eV": {"rev-vdW-DF2": 0.35, "r²SCAN+rVV10": 0.4, "optB88-vdW": 0.36, "RPBE": 0.29, "range": "0.11 eV, 31% of their mean size (0.05 eV without RPBE)", "signs": "agree"}, "rates": {"about": "By transition-state theory, at kT/h over the highest in free energy of the top and the two sides, with no tunnelling, diffusion or count of equivalent paths. Where two fragments meet, a constant is per site, and is to be multiplied by both coverages. The adsorbate's atoms vibrate harmonically on a rigid slab, with imaginary modes and those under 50 cm⁻¹ raised to that, which understates the entropy of what is loosely bound.", "°C": [200, 300, 400], "forward": {"rev-vdW-DF2_zero_point_change_to_the_top_eV": -0.02, "rev-vdW-DF2_prefactor_over_the_top_at_300_°C_per_s": "8.1e+12", "log10_rate_constant_per_s": {"rev-vdW-DF2": [7.5, 8.5, 9.2], "r²SCAN+rVV10": [6.5, 7.7, 8.5], "optB88-vdW": [7.5, 8.4, 9.1], "RPBE": [8.2, 9.0, 9.6], "range": [1.7, 1.3, 1.1], "range_without_RPBE": [1.0, 0.8, 0.7]}}, "backward": {"rev-vdW-DF2_zero_point_change_to_the_top_eV": -0.01, "rev-vdW-DF2_prefactor_over_the_top_at_300_°C_per_s": "4.3e+12", "log10_rate_constant_per_s": {"rev-vdW-DF2": [10.8, 11.2, 11.4], "r²SCAN+rVV10": [10.4, 10.8, 11.1], "optB88-vdW": [10.9, 11.2, 11.4], "RPBE": [10.9, 11.2, 11.5], "range": [0.5, 0.4, 0.4], "range_without_RPBE": [0.5, 0.4, 0.3]}}, "from_the_gas": {"about": "Of an ideal gas that is trapped at every collision, and then either leaves or takes this step, on 15 sites a nm².", "collisions_per_site_and_s_at_10_Pa": [4700.0, 4200.0, 3900.0], "log10_chance_per_collision": {"rev-vdW-DF2": [0.0, 0.0, 0.0], "r²SCAN+rVV10": [0.0, 0.0, 0.0], "optB88-vdW": [0.0, 0.0, 0.0], "RPBE": [0.0, 0.0, 0.0], "range": [0.0, 0.0, 0.0], "range_without_RPBE": [0.0, 0.0, 0.0]}}}, "in_rev-vdW-DF2": {"apart": {"AlFI2*": "Al to 4 Al and 1 Ti; F to 1 Al; I to 1 Al (×2)", "AlI2*": "Al to 4 Al and 1 Ti; I to 1 Al (×2)", "F*": "F to 2 Al"}, "along_the_path": {"before": {"eV_against_the_top_on_the_structures_mesh": -0.52, "parting_Al1–F2_Å": 1.87, "bonded": "Al to 4 Al and 1 Ti; F to 1 Al; I to 1 Al (×2)"}, "top": {"eV_against_the_top_on_the_structures_mesh": 0.0, "parting_Al1–F2_Å": 3.13, "bonded": "Al to 4 Al and 1 Ti; F to 1 Al; I to 1 Al (×2)"}, "after": {"eV_against_the_top_on_the_structures_mesh": -0.15, "parting_Al1–F2_Å": 3.55, "bonded": "Al to 4 Al and 1 Ti; F to 2 Al; I to 1 Al (×2)"}}, "at_the_top": {"bonds_to_the_slab_Å": {"Al1–Ti(s)": [2.58], "Al1–Al(s)": [2.82, 2.9, 2.91, 2.94], "F2–Al(s)": [1.76], "I3–Al(s)": [2.97], "I4–Al(s)": [2.91]}, "own_bonds_Å": {"Al1–I3": 2.65, "Al1–I4": 2.67}, "bader_charge_e": -1.6, "bader_charges_e": {"Al1": 0.71, "F2": -0.93, "I3": -0.69, "I4": -0.69}, "work_function_eV": {"clean": 4.3, "with_it": 4.59}, "d_band_centre_of_the_bonded_atoms_when_clean_eV": 1.23, "largest_move_of_a_slab_atom_Å": 0.09, "wavenumbers_cm-1": "114i 22 25 35 64 72 96 104 156 283 311 474", "structure_Å": "Al1 0.00 0.00 1.31; F2 -2.32 -2.08 1.62; I3 1.34 -1.59 2.94; I4 -1.35 1.65 2.91; Ti(s) -0.11 -0.07 -1.27; Al(s) -1.48 -2.22 0.09; Al(s) 1.28 2.12 -0.04; Al(s) 1.30 -2.27 0.05; Al(s) -1.53 2.14 0.05"}}, "notes": ["No barrier was sought between the gas and its adsorbed state."], "run_times": ["a search for a fragment's poses with the learned potential PET-MAD (88 atoms): 381 s on 16 vCPUs (Intel Xeon).", "a search for a step's saddles with the learned potential PET-MAD (88 atoms): 483 s on 16 vCPUs (AMD EPYC).", "rev-vdW-DF2 search for a saddle and its ends in our DFT code, with the learned potential PET-MAD choosing the steps (88 atoms): 500 s on 16 vCPUs (AMD EPYC).", "rev-vdW-DF2 relaxation of a slab in our DFT code (84 atoms): 22 s on 16 vCPUs (AMD EPYC).", "rev-vdW-DF2 single point on a slab in our DFT code, with a search for lower electronic states, 3 runs (84 to 88 atoms): 16 to 228 s each on 16 vCPUs (AMD EPYC).", "r²SCAN+rVV10 single point on a slab in our DFT code, with a search for lower electronic states, 2 runs (84 to 88 atoms): 87 to 566 s each on 16 vCPUs (AMD EPYC, Intel Xeon).", "optB88-vdW single point on a slab in our DFT code, with a search for lower electronic states, 2 runs (84 to 88 atoms): 23 to 52 s each on 16 vCPUs (AMD EPYC).", "RPBE single point on a slab in our DFT code, with a search for lower electronic states, 2 runs (84 to 88 atoms): 21 to 277 s each on 16 vCPUs (AMD EPYC, Intel Xeon).", "searches for saddles and their ends with a learned potential, and not DFT (88 atoms): 6 s on one shared H100.", "rev-vdW-DF2 force constants of an adsorbate by finite differences in our DFT code (88 atoms): 513 s on 16 vCPUs (Intel Xeon)."]}